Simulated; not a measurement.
{"formula": "PbMgSi2O6", "space_group": "C2/c", "property": "electric field gradients and quadrupole couplings", "method": {"name": "r²SCAN", "program": "dft", "known_error": "In our tests on 74 crystals, 83 quadrupole couplings of various elements lay typically 10% from the measured ones, and within 25% four times in five, though small ones can be far off."}, "notes": ["The gradients are for atoms at rest. Vzz is the tensor's principal value of largest size. A coupling is the size of eQVzz/h, for the isotope's tabulated quadrupole moment Q (Stone, IAEA, INDC(NDS)-0833, 2021). A site's number counts its element's sites in the structure's order.", "Spin–orbit coupling is left out, which can move the gradients at and beside Pb. In our tests it moved some heavy elements' by next to nothing, and Bi's in Bi₂Se₃ by over half.", "We haven't compared a gradient at Pb with measurement, so the known error doesn't cover it.", "The remaining notes are on the crystal's structure and ground state.", "The gap in r²SCAN is typically 20 to 30% too narrow, by our tests.", "With spin–orbit coupling a gap in r²SCAN is usually too narrow, so it needn't be nearer the real one than the gap without."], "caution": "Some of these results are doubtful; see the notes after them.", "structure": {"cell": {"a": 9.913, "b": 9.239, "c": 5.342, "beta": 105.07}, "sites": [["Pb", "4e", 0, 0.2072, 0.25], ["Mg", "4e", 0, 0.5957, 0.25], ["Si", "8f", 0.2179, 0.0897, 0.7859], ["O", "8f", 0.1129, 0.4204, 0.135], ["O", "8f", 0.1452, 0.2442, 0.7117], ["O", "8f", 0.1619, 0.0144, 0.0224]], "relaxed_in": "r²SCAN", "starting_structure": "a calculated one from the Alexandria database"}, "values": {"sites": {"Pb": {"Vzz_1e21_V_per_m2": 19.0, "asymmetry": 0.14}, "Mg": {"Vzz_1e21_V_per_m2": -0.82, "asymmetry": 0.96, "Vzz_axis": "at 16° to its shortest bond (to O)", "isotope": "25Mg", "quadrupole_coupling_size_MHz": 3.93, "highest_NQR_line_MHz": 1.05}, "Si": {"Vzz_1e21_V_per_m2": -4.17, "asymmetry": 0.32}, "O1": {"Vzz_1e21_V_per_m2": 4.52, "asymmetry": 0.64, "isotope": "17O", "quadrupole_coupling_size_MHz": 2.8, "highest_NQR_line_MHz": 0.786}, "O2": {"Vzz_1e21_V_per_m2": 5.45, "asymmetry": 0.16, "isotope": "17O", "quadrupole_coupling_size_MHz": 3.37, "highest_NQR_line_MHz": 1.01}, "O3": {"Vzz_1e21_V_per_m2": 8.74, "asymmetry": 0.18, "isotope": "17O", "quadrupole_coupling_size_MHz": 5.41, "highest_NQR_line_MHz": 1.61}}}, "ground_state": {"method": "r²SCAN", "program": "dft", "energy_above_hull_meV_per_atom": 12, "magnetic_order": "none"}, "notes_on_the_results": {"notes": ["Where the asymmetry is near 1, Vzz's sign and axis say little."]}, "run_times": {"this_property": ["r²SCAN single point with electric field gradients (20 atoms, 180 k-points): 10 s on 16 vCPUs (Intel Xeon)."]}}